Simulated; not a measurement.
{"formula": "ZrSi", "space_group": "Cmcm", "property": "surface energy and work function", "of": {"face": "(0 0 1)", "termination": "ZrSi, with ZrSi at 1.88 Å beneath it as cut"}, "method": {"name": "r²SCAN on a slab", "program": "dft", "known_error": "In our r²SCAN tests, work functions were 0.2 eV too low on average and up to 0.7 (37 faces of 16 crystals), and five elements' mean surface energies within 21% of measurement; compounds' are untested."}, "notes": ["The surface stress is rough: in our test on one face of a metal, it went from 0.8 to 1.9 N/m with the mesh and the thickness.", "The slab is bare and stoichiometric. A learned potential (PET-OMat) chose its cut and starting positions, from which r²SCAN relaxed it. A reconstruction may have been missed, and no other thickness was tried."], "structure": {"cell": {"a": 3.768, "b": 9.945, "c": 3.761}, "sites": [["Zr", "4c", 0, 0.1451, 0.25], ["Si", "4c", 0, 0.4221, 0.25]], "relaxed_in": "r²SCAN", "starting_structure": "a measured one from the Crystallography Open Database", "slab": {"atoms": 16, "thickness_A": 15.0, "surface_cell": {"a": 3.77, "b": 5.32, "gamma": 69.2}}}, "values": {"surface_energy_J_per_m2": 1.86, "work_function_eV": 3.54, "tensile_surface_stress_averaged_over_directions_N_per_m": 1.7, "outer_atoms_move_out_from_slab_middle_A": {"Zr": -0.14, "Si": 0.07}}, "ground_state": {"method": "r²SCAN", "program": "dft", "energy_above_hull_meV_per_atom": 0, "magnetic_order": "none"}, "notes_on_the_results": {"notes": ["The cut breaks 21.3 Zr–Si (2.74 Å), 16.0 Zr–Zr (3.38 to 3.45 Å) and 5.3 Si–Si (2.44 Å) bonds per nm², for the two new faces together."]}, "run_times": {"this_property": ["The learned potential PET-OMat, first guess at the structure, which DFT may not use (4 atoms): 8 s on 4 vCPUs (AMD EPYC).", "The learned potential PET-OMat, screening and relaxations of candidate slabs, 3 runs (at most 112 atoms): from 20 s (1 face) to 59 s (13 faces) on 16 vCPUs, summing to 1.7 min.", "r²SCAN relaxation in a fixed cell, 4 runs (cell with vacuum): from 28 s (12 atoms, 100 k-points, 4 steps) to 99 s (24 atoms, 49 k-points, 5 steps) on 16 vCPUs (Intel Xeon), summing to 4.1 min.", "r²SCAN single point, 4 runs (cell with vacuum): from 12 s (12 atoms, 225 k-points) to 24 s (24 atoms, 121 k-points) on 16 vCPUs, summing to 61 s.", "r²SCAN single point, 3 runs (4 atoms): from 19 s (3,150 k-points) to 30 s (3,146 k-points) on 4 vCPUs (AMD EPYC), summing to 68 s.", "Together these used 1.9 vCPU-hours.", "These runs were for 4 cuts of its faces together."]}}